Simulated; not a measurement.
{"formula": "La4Ni3O10", "space_group": "I4/mmm", "property": "core-level binding energy in X-ray photoemission", "of": {"line": "Ni 2p3/2"}, "method": {"name": "r²SCAN+U (U = 2.4 eV on Ni) without the valence electrons' spin–orbit coupling, with a core electron lifted to the Fermi level on one atom in a supercell of 136 atoms, and the valence electrons relaxed (ΔSCF)", "program": "dft", "known_error": "We have set no line with a U against a measurement. Without one, r²SCAN's own energies in crystals with a gap were usually too high, by up to 1.3 eV for a 1s line and 3.8 for others."}, "notes": ["The spins were started in the crystal's ferromagnetic order. The calculated moment on Ni, if it is real, would split the line into a multiplet. The hole's spin is lined up with it in the cheaper way, and only that one energy is given. Whether the hole leaves its atom in the same spin state isn't checked.", "The sites of Ni are numbered as the structure lists them, and a value without a site is the mean over its atoms.", "The energies are the calculation's own, with no measured line to set their scale. In the supercell, the DFT code's search for a lower state of the electrons was off. Satellites, vibrations and surfaces are left out.", "The remaining notes are on the crystal's structure and ground state.", "A measured crystal that otherwise matches it is reported with a distortion to a lower symmetry, which the calculated one lacks.", "A real form can lie above another if it is made at high pressure or temperature. DFT can also misrank two forms, as r²SCAN puts rutile above anatase, and hcp Co above bcc.", "r²SCAN+U can choose the wrong magnetic order, or give one to a crystal that really has none."], "caution": "Some of these results are doubtful; see the notes after them.", "values": {"binding_energy_from_the_fermi_level_eV": 856.47, "binding_energy_from_the_fermi_level_by_site_eV": {"Ni1": 856.64, "Ni2": 856.38}, "counted_from": "the Fermi level"}, "structure": {"cell": {"a": 3.846, "c": 27.94}, "sites": [["La", "4e", 0, 0, 0.3017], ["La", "4e", 0, 0, 0.433], ["Ni", "2a", 0, 0, 0], ["Ni", "4e", 0, 0, 0.1397], ["O", "4c", 0, 0.5, 0], ["O", "4e", 0, 0, 0.0682], ["O", "4e", 0, 0, 0.2165], ["O", "8g", 0, 0.5, 0.1392]], "relaxed_in": "r²SCAN+U (U = 2.4 eV on Ni)", "starting_structure": "a calculated one from the Materials Project"}, "ground_state": {"method": "r²SCAN+U", "program": "dft", "energy_above_hull_meV_per_atom": 12, "magnetic_order": "ferromagnetic", "kind_of_order_is_decided_in_this_method": false}, "notes_on_the_results": {"notes": ["A magnetic oxide or halide that has no gap here may be a false metal, whose orbitals can rearrange throughout the supercell once the hole lowers the symmetry, and so make the hole too cheap. A cell of 68 atoms gives the same cost within 0.1 eV, which shows no sign of such a rearrangement. It doesn't tell whether the real crystal has a gap.", "The DFT code warns that with the hole at Ni1 and Ni2 the electrons may not have ended in the intended state or in the lowest, so that energy is less sure.", "The remaining notes are on the crystal's structure and ground state.", "The crystal lies 12 meV per atom above another structure of this formula, a measured one (COD 1521522) in space group Cmce.", "The magnetic order is undecided, since the lowest states are too close to rank with confidence.", "The Ni ions lie on a symmetry axis and, by a rough count from the net moment, may have their d level partly filled, and no run started from a Jahn–Teller distortion that alternates from ion to ion. So r²SCAN+U could have missed a gap that needs such a distortion, or an order of the orbitals or charges.", "The crystal comes out as a metal with its U, which suits insulators: a U favours moments, and an order of charges or orbitals that would open a gap can be missed."]}, "run_times": {"this_property": ["r²SCAN+U single point, 2 runs (17 atoms, spin-polarised): 24 s (120 k-points) and 25 s (200 k-points) on 4 vCPUs (AMD EPYC).", "r²SCAN+U ΔSCF core-level binding energy from a ground state and a core-hole run, 4 runs (spin-polarised): from 6.3 min (68 atoms, 30 k-points) to 28 min (136 atoms, 25 k-points) on 16 vCPUs (AMD EPYC), summing to 60 min.", "r²SCAN single point (17 atoms, 200 k-points, spin-polarised): 40 s on 4 vCPUs (AMD EPYC).", "r²SCAN ΔSCF core-level binding energy from a ground state and a core-hole run, 2 runs (136 atoms, 25 k-points, spin-polarised): 14 to 27 min each on 16 vCPUs (AMD EPYC).", "Together these used 27 vCPU-hours."]}}